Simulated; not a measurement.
{"property": "core-level binding energies and their shifts (XPS)", "surface": "bare Pd(111)", "species": "What this step leaves on the surface.", "step": "Dissociative adsorption, on bare Pd(111): CoCp(CO)₂ dissociates at its bond to CO", "equation": "CoCp(CO)₂ → Co(C₅H₅)(CO)* + CO*", "notation": "A star marks what is bound to the surface. Cp is cyclopentadienyl and CO is carbonyl.", "molecules": ["CoCp(CO)₂, dicarbonyl(cyclopentadienyl)cobalt"], "structure_from": "r²SCAN+rVV10 in our DFT code relaxed it, after a search with a learned potential. In that functional the step's energy is -3.37 eV, where a negative one is downhill. That doesn't show that the step occurs, and the product may have lower forms.", "series": ["Core levels after a step on several surfaces: CoCp(CO)₂ dissociates at its bond to CO, changing the surface"], "slab": "The slab was cut from the bulk crystal, with 4 atomic layers. The lowest 2 are held at the bulk's places. Here its cell has 64 Pd, Co, 7 C, 5 H and 2 O in all, on 1.05 nm², which makes 0.95 of the added species per nm².", "definition": "A binding energy is the energy that takes one electron out of that atom's core shell, with the other electrons relaxed and the nuclei held, as in the main line of an X-ray photoelectron spectrum (XPS). It counts from the Fermi level. For a shift from a gas, the clean face's work function is added. A shift is this line less the other, so that a positive one is a higher binding energy. Its initial-state part is the change in the depth of the shell's Kohn–Sham level without a hole, and its final-state part is the rest, which is negative where the hole is better screened. Satellites, multiplets and vibrations are left out.", "method": "Plane-wave PAW DFT in VASP 6.6.1, in r²SCAN, RPBE and PBEsol, all on that one structure, with a cutoff of 450 eV, real-space projectors, Gaussian smearing of 0.15 eV, a shifted 3×3 mesh, and the Coulomb kernel cut off across the vacuum. The PAW files are Pd, Co, C, H and O. Each energy is the difference of two self-consistent total energies, with and without the hole (ΔSCF). The hole is spherical and has no spin, and the rest of the core is frozen. The runs are spin-polarised, with a free moment. The electron goes to the Fermi level. Our own classical correction, for a charge and its mirror image with the calculated dipole, takes out the repulsion of the hole's periodic images. Charges are Bader's, from critic2, and count the hole's own. They're only a rough guide to a shift, since a hole makes its atom's basin swell, and the border between two atoms of one element moves easily. So a species' gain of Bader electrons overstates what the hole draws from the slab, most of all where its atom is bonded to the surface. A bond here is a distance within about 0.4 Å of the sum of two covalent radii.", "scale": "The calculation gives only differences, so each functional is made to match one measured line of each element, which no shift depends on: Co 2p3/2 at 778.06 eV from the Fermi level in CoTe₂ (as given by Shelke et al., 2025); C 1s at 290.84 eV in CH4 gas (as given by Wang and Chong, 2025); O 1s at 539.9 eV in H2O gas (as given by Ozaki et al., 2016); Pd 3d5/2 at 335.08 eV from the Fermi level in palladium (as given by NIST Technical Note 1289).", "known_errors": "Our lab check was on faces of metals, clean and with atoms or small molecules. r²SCAN missed 19 measured shifts of the substrate's own top atoms by 0.07 eV on average, or 20% of their mean size (RPBE by 0.06 eV and PBEsol by 0.06 eV), and by 0.1 at most, and had the right sign in 15 of the 15 of 0.2 eV or more. It missed 34 binding energies by 0.20 eV on average, or 0.05% (RPBE by 0.26 eV and PBEsol by 0.27 eV), and by 0.7 at most. In a change of those from one species or surface to another it missed by 0.29 eV, or 23% of the changes' mean size. That met our own marks. It had no case like this one, with such a species on this sort of substrate, so these values' errors may be larger. A transition metal's own line in a compound is less sure: r²SCAN missed 6 measured shifts of Ti, Cr, Fe and Co between gases by 0.45 eV on average, or 18% (HSE06 by 0.30 eV). The scale of Co is set in a metallic crystal, and carries over to other materials less well. On such scales r²SCAN's binding energies of gases were off from measurements by -0.1 to +0.1 eV for Sn, -1.2 to -0.3 eV for Ti, -1.1 to -0.3 eV for Cr, +0.3 to +0.4 eV for Fe and +0.2 to +0.9 eV for Co (at most 0.3%), and no other element was tested. A distance between such a line and another element's has that error too, and shifts between like compounds should be surer. On the molecules by which we chose the PAW files, r²SCAN's shifts differed on average from those of all-electron PySCF, whose whole core relaxes, by 0.04 eV for Co (5%; 2 molecules; 0.17 eV in the final-state part alone), 0.05 eV for C (1%; 10 molecules; 0.03 eV in the final-state part alone), 0.03 eV for O (2%; 8 molecules; 0.05 eV in the final-state part alone) and 0.12 eV for Pd (in a shift of only 0.0; 2 molecules; 0.01 eV in the final-state part alone). In tests on Al, Cu or Ru, a line moved by 0.02 eV on average and 0.07 at most with the holes twice as far apart, at the same coverage (6 holes, in PBEsol); by 0.01 eV on average and 0.02 at most with a finer k-mesh (6 holes, in PBEsol); by 0.04 eV on average and 0.14 at most with a cutoff of 600 eV and exact projectors (6 holes, in r²SCAN). At the top of a tall species the holes' distance moved one by 0.11 eV. No thicker slab of a metal was tested. No shift of a surface species from a free molecule was checked against measurements, and such a one also has the error of the face's vacuum level. The lines are for this coverage, and include the field of the species in the other cells. In three PBEsol tests outside metals, a quarter of the coverage moved a line by 0.14 to 0.37 eV, or 14 to 27% of the species' change to the vacuum level. A line also depends on its structure: bonds 0.02 Å shorter moved one molecule's Hf 4f by 0.22 eV.", "substrate": {"about": "Its own lines are of a hole in a supercell of 64 atoms of the bulk crystal, at the slab's calculated lattice. The scales' crystals have lattices of their own, so even a pure metal's line can differ a little from the one that sets its scale.", "binding_energy_eV": {"Pd 3d5/2": {"r²SCAN": 335.09, "RPBE": 335.09, "PBEsol": 335.09}}, "clean_face's_work_function_eV": {"r²SCAN": 5.28, "RPBE": 5.08, "PBEsol": 5.4}, "work_function_with_the_species_in_r²SCAN_eV": 4.65}, "lines": [{"line": "Co 2p3/2", "atom": "Co1", "which_is": "Co in C6H5CoO, bonded to 6 C, and to 2 Pd of the surface", "atoms_like_it_with_itself": 1, "bond_lengths_ang": {"C": [1.82, 2.06, 2.06, 2.11, 2.11, 2.12], "surface Pd": [2.5, 2.56]}, "height_over_the_clean_face's_outermost_heavy_atom_ang": 2.0, "binding_energy_eV": {"r²SCAN": null, "RPBE": null, "PBEsol": null}}, {"line": "C 1s", "atom": "C2", "which_is": "C in CO, bonded to O, and to 3 Pd of the surface", "atoms_like_it_with_itself": 1, "bond_lengths_ang": {"O": [1.18], "surface Pd": [2.04, 2.05, 2.05]}, "height_over_the_clean_face's_outermost_heavy_atom_ang": 1.4, "binding_energy_eV": {"r²SCAN": 285.58, "RPBE": 285.54, "PBEsol": 285.73}, "shifts": [{"from": "free CoCp(CO)2's C bonded to O and Co", "eV": {"r²SCAN": -1.97, "RPBE": -1.93, "PBEsol": -1.74}, "initial-state_part_in_r²SCAN_eV": 0.95, "final-state_part_in_r²SCAN_eV": -2.92}], "in_r²SCAN": {"bader_charge_without_and_with_the_hole_e": [0.87, 0.15], "species'_gain_of_bader_electrons_with_the_hole": 1.17, "correction_for_the_hole's_images_already_included_eV": 0.0}}, {"line": "O 1s", "atom": "O3", "which_is": "O in CO, bonded to C", "atoms_like_it_with_itself": 1, "bond_lengths_ang": {"C": [1.18]}, "height_over_the_clean_face's_outermost_heavy_atom_ang": 2.5, "binding_energy_eV": {"r²SCAN": 530.76, "RPBE": 530.77, "PBEsol": 530.84}, "shifts": [{"from": "free CoCp(CO)2's O bonded to C", "eV": {"r²SCAN": -2.99, "RPBE": -3.02, "PBEsol": -2.85}, "initial-state_part_in_r²SCAN_eV": 0.03, "final-state_part_in_r²SCAN_eV": -3.02}], "in_r²SCAN": {"bader_charge_without_and_with_the_hole_e": [-1.12, -0.73], "species'_gain_of_bader_electrons_with_the_hole": 0.89, "correction_for_the_hole's_images_already_included_eV": 0.0}}, {"line": "C 1s", "atom": "C4", "which_is": "C in C6H5CoO, bonded to O and Co, and to Pd of the surface", "atoms_like_it_with_itself": 1, "bond_lengths_ang": {"O": [1.18], "Co": [1.82], "surface Pd": [2.02]}, "height_over_the_clean_face's_outermost_heavy_atom_ang": 2.0, "binding_energy_eV": {"r²SCAN": 285.63, "RPBE": 285.54, "PBEsol": 285.74}, "shifts": [{"from": "free CoCp(CO)2's C bonded to O and Co", "eV": {"r²SCAN": -1.91, "RPBE": -1.93, "PBEsol": -1.73}, "initial-state_part_in_r²SCAN_eV": 0.95, "final-state_part_in_r²SCAN_eV": -2.86}], "in_r²SCAN": {"bader_charge_without_and_with_the_hole_e": [0.85, 0.16], "species'_gain_of_bader_electrons_with_the_hole": 1.03, "correction_for_the_hole's_images_already_included_eV": 0.0}}, {"line": "C 1s", "atom": "C5", "which_is": "C in C6H5CoO, bonded to H, 2 C and Co", "atoms_like_it_with_itself": 5, "bond_lengths_ang": {"H": [1.08], "C": [1.42, 1.43], "Co": [2.12]}, "height_over_the_clean_face's_outermost_heavy_atom_ang": 2.9, "binding_energy_eV": {"r²SCAN": 284.05, "RPBE": 284.05, "PBEsol": 284.11}, "shifts": [{"from": "free CoCp(CO)2's C bonded to H, 2 C and Co", "eV": {"r²SCAN": -1.57, "RPBE": -1.67, "PBEsol": -1.51}, "initial-state_part_in_r²SCAN_eV": 0.95, "final-state_part_in_r²SCAN_eV": -2.52}], "in_r²SCAN": {"bader_charge_without_and_with_the_hole_e": [-0.11, -1.25], "species'_gain_of_bader_electrons_with_the_hole": 0.77, "range_of_the_like_atoms'_initial-state_shifts_from_this_one_eV": [-0.04, 0.04], "correction_for_the_hole's_images_already_included_eV": -0.01}}, {"line": "O 1s", "atom": "O6", "which_is": "O in C6H5CoO, bonded to C", "atoms_like_it_with_itself": 1, "bond_lengths_ang": {"C": [1.18]}, "height_over_the_clean_face's_outermost_heavy_atom_ang": 2.6, "binding_energy_eV": {"r²SCAN": 531.14, "RPBE": 531.1, "PBEsol": 531.18}, "shifts": [{"from": "free CoCp(CO)2's O bonded to C", "eV": {"r²SCAN": -2.6, "RPBE": -2.69, "PBEsol": -2.51}, "initial-state_part_in_r²SCAN_eV": 0.29, "final-state_part_in_r²SCAN_eV": -2.89}], "in_r²SCAN": {"bader_charge_without_and_with_the_hole_e": [-1.15, -0.75], "species'_gain_of_bader_electrons_with_the_hole": 0.86, "correction_for_the_hole's_images_already_included_eV": 0.0}}, {"line": "Pd 3d5/2", "atom": "Pd7", "which_is": "surface Pd bonded to 9 Pd, and to C of the species", "atoms_like_it_with_itself": 4, "bond_lengths_ang": {"Pd": "2.73 to 2.81", "species C": [2.05]}, "height_over_the_clean_face's_outermost_heavy_atom_ang": 0.1, "binding_energy_eV": {"r²SCAN": 335.55, "RPBE": 335.49, "PBEsol": 335.45}, "shifts": [{"from": "the substrate's own line", "eV": {"r²SCAN": 0.46, "RPBE": 0.4, "PBEsol": 0.36}, "initial-state_part_in_r²SCAN_eV": -0.02, "final-state_part_in_r²SCAN_eV": 0.48}], "in_r²SCAN": {"bader_charge_without_and_with_the_hole_e": [0.06, 0.24], "range_of_the_like_atoms'_initial-state_shifts_from_this_one_eV": [-0.02, 0.35], "correction_for_the_hole's_images_already_included_eV": 0.0}}, {"line": "Pd 3d5/2", "atom": "Pd8", "which_is": "surface Pd bonded to 9 Pd, and to Co of the species", "atoms_like_it_with_itself": 2, "bond_lengths_ang": {"Pd": "2.70 to 2.81", "species Co": [2.56]}, "height_over_the_clean_face's_outermost_heavy_atom_ang": 0.1, "binding_energy_eV": {"r²SCAN": 335.2, "RPBE": 335.15, "PBEsol": 335.14}, "shifts": [{"from": "the substrate's own line", "eV": {"r²SCAN": 0.11, "RPBE": 0.07, "PBEsol": 0.05}, "initial-state_part_in_r²SCAN_eV": -0.1, "final-state_part_in_r²SCAN_eV": 0.21}], "in_r²SCAN": {"bader_charge_without_and_with_the_hole_e": [-0.06, 0.12], "range_of_the_like_atoms'_initial-state_shifts_from_this_one_eV": [0.0, 0.08], "correction_for_the_hole's_images_already_included_eV": 0.0}}], "agreement_of_the_functionals": {"shifts_whose_sign_they_agree_on": 6, "shifts_whose_sign_they_disagree_on": 0, "other_shifts_within_0.1_eV_of_zero_in_one_or_more": 1, "their_mean_span": "0.16 eV, or 9% of the shifts' mean size"}, "clean_face's_top_atoms'_binding_energies_in_r²SCAN_eV": ["Pd bonded to 9 Pd, 0.0 Å deep: 334.83", "Pd bonded to 12 Pd, 2.2 Å deep: 335.02"], "structure": {"about": "In Å, with z along the outward normal. The atoms with lines are numbered, and the rest of the species and the slab's nearest atoms follow.", "cell_ang": [[11.004, 0.0, 0.0], [-5.502, 9.529, 0.0], [0.0, 0.0, 22.0]], "atoms": ["Co1 0.00 0.00 0.00", "C2 -2.63 3.31 -0.65", "O3 -2.61 3.30 0.53", "C4 0.91 1.57 -0.06", "C5 -1.24 -1.49 0.87", "O6 1.53 2.36 0.55", "Pd7 -1.24 4.12 -1.92", "Pd8 1.51 -0.68 -1.95", "C -0.40 0.32 1.99", "C -1.57 -0.21 1.39", "C 0.13 -1.75 1.16", "C 0.66 -0.63 1.85", "H -0.32 1.30 2.45", "H -2.52 0.29 1.31", "H -1.92 -2.17 0.37", "H 0.68 -2.64 0.87", "H 1.67 -0.51 2.19", "Pd 0.15 1.73 -1.93", "Pd -4.01 4.11 -1.92", "Pd -2.63 1.69 -1.91", "Pd -1.28 -0.69 -2.03", "Pd 2.87 6.47 -2.03", "Pd 2.88 -3.01 -2.00", "Pd 0.13 6.49 -2.02", "Pd 0.13 -3.05 -2.02", "Pd 1.51 4.13 -2.02", "Pd 4.26 -0.67 -2.01", "Pd 2.91 1.72 -2.03", "Pd 1.50 -2.25 -4.26", "Pd 0.11 4.88 -4.25", "Pd 2.87 0.13 -4.26", "Pd -1.24 2.51 -4.23", "Pd -2.62 4.89 -4.25", "Pd 0.13 0.13 -4.26", "Pd 5.60 1.69 -2.02", "Pd -4.01 -0.67 -2.02"]}, "run_times": ["the ground state of a slab in VASP, in PBEsol and then RPBE and then r²SCAN (79 atoms): 3,765 s on 16 vCPUs (Intel Xeon).", "a core hole of a slab in VASP, in PBEsol and then RPBE and then r²SCAN, 8 runs (79 atoms): 4,569 to 6,324 s each on 16 vCPUs (AMD EPYC, Intel Xeon)."]}